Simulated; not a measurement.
{"formula": "NaTl2CaCl5", "space_group": "Cmc2_1", "property": "Bader charges", "method": {"name": "r²SCAN+rVV10, with Bader's analysis of the density", "program": "our DFT code", "known_error": "In our tests on over 100 crystals, our DFT code's and VASP's mean charges of an element differed by 0.01 e in the median, and by about 0.3 e at most, in perchlorates, where our DFT code's match a calculation with all the electrons."}, "notes": ["Sites are numbered by element in the order of the structure's list, and are given only where an element's atoms differ by 0.05 e or more.", "A Bader charge is not an oxidation state: in a salt it's usually smaller, and in an alloy it also counts how the atoms share the space.", "Our own script averages the atoms' charges, and gives any maximum of the density on a bond between two like atoms of a non-metal or metalloid to those atoms.", "The values leave out spin–orbit coupling.", "The remaining notes are on the crystal's structure and ground state.", "Without spin–orbit coupling, the gap in r²SCAN+rVV10 of a halide of Tl or Pb is typically about 10% too narrow.", "With spin–orbit coupling a gap in r²SCAN+rVV10 is usually too narrow, so it needn't be nearer the real one than the gap without."], "caution": "The crystal's structure or ground state is in some doubt; see the notes after the results.", "values": {"mean_charges_e": {"Na": 0.87, "Tl": 0.75, "Ca": 1.6, "Cl": -0.79}, "charges_of_unlike_sites_e": {"Cl1": -0.74, "Cl2": -0.8, "Cl3": -0.82, "Cl4": -0.79, "Cl5": -0.82}, "mean_basin_volumes_Å3": {"Na": 9.5, "Tl": 30.9, "Ca": 13.3, "Cl": 33.0}}, "structure": {"cell": {"a": 4.157, "b": 17.722, "c": 13.562}, "sites": [["Na", "4a", 0, 0.023, 0], ["Tl", "4a", 0, 0.3643, 0.1637], ["Tl", "4a", 0, 0.4023, 0.7783], ["Ca", "4a", 0, 0.2868, 0.4461], ["Cl", "4a", 0, 0.0094, 0.6869], ["Cl", "4a", 0, 0.1337, 0.4643], ["Cl", "4a", 0, 0.1849, 0.0753], ["Cl", "4a", 0, 0.2248, 0.8122], ["Cl", "4a", 0, 0.4358, 0.3974]], "relaxed_in": "r²SCAN+rVV10", "starting_structure": "a calculated one from the Alexandria database"}, "ground_state": {"method": "r²SCAN+rVV10", "program": "our DFT code", "energy_above_hull_meV_per_atom": 38, "magnetic_order": "none"}, "notes_on_the_results": {"notes": ["The remaining notes are on the crystal's structure and ground state.", "The crystal's relaxation moved far from the starting structure."]}, "run_times": {"this_property": ["Our DFT code, r²SCAN+rVV10 single point with Bader charges (18 atoms, 96 k-points): 34 s on 16 vCPUs (Intel Xeon)."]}}